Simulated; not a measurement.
{"step": "Al(Me-amd)(C2H5)2* → Al(Me-amd)(C2H5)* + C2H5*", "abbreviations": {"Me-amd": "N,N'-dimethylacetamidinate, C4H9N2"}, "face": "η₂-CuAl(001)", "about": "Part of a network of reactions for the thermal atomic layer deposition of CuAl on itself. The slab was cut from the crystal at rev-vdW-DF2's lattice (a = 12.064, b = 4.085, c = 6.914 Å), and is 11.3 Å thick, with its lowest 70% of atoms held and Al and Cu outermost. That cell is monoclinic, with β = 124.9°. In rev-vdW-DF2 it had the lowest surface energy of 43 endings of 6 low-index faces that aren't polar, each in its smallest cell, at chemical potentials midway between those of the film's equilibria with its two neighbouring solids. In rev-vdW-DF2's tests of this slab with Cl, CO and an adatom, a finer k-mesh than the energies' moved an energy of adsorption by up to 0.02 eV (1.6%), a wider cell (where the site was the same) by 0.01 eV (1.1%), and more held layers by 0.05 eV (3.6%), where the percentages are of those energies' mean size. The film is taken to be this form of the crystal, though it may grow in another, or be amorphous.", "method": "Plane-wave PAW DFT in our DFT code. rev-vdW-DF2 made the structures and vibrations, from starts that learned potentials proposed, and r²SCAN+rVV10, optB88-vdW and RPBE are single points on those structures. optB88-vdW is close kin to rev-vdW-DF2, so their agreement shows little, and RPBE has no dispersion, so it binds large fragments too weakly. A star marks what is adsorbed. Each fragment is alone in its cell on a clean face, where a film that grows is crowded and rough. Energies are electronic, with no zero-point energy unless they say so. The slab is Al72Cu66, with its lowest 96 atoms held, in a cell of 1.48 nm² by 30 Å, with a dipole correction. Its k-mesh is 2×2 shifted for structures and 3×3 shifted for energies, which are extrapolated from a Gaussian smearing of 0.2 eV. Each energy had a search for lower electronic states. rev-vdW-DF2's also tested for a magnet, and the other methods have spin only where it found one. Wavenumbers are with the slab held still, so by the reduced mass the stretch of a bond to one of its atoms is too low, by up to about half where that atom is much the lighter. Reactants and products are each at their lowest found, and apart, from runs that aren't among those timed here. Free molecules and solids were relaxed in rev-vdW-DF2 too, in cells and meshes of their own, and each method has one cutoff for them and the slab. Atoms count as bonded within 1.22 times the sum of their covalent radii plus 0.1 Å, and hollows of different stacking aren't told apart.", "search": "The learned potential PET-MAD began 18 scans and 40 guesses with the bonds half made, and refined the lowest, which it also tried at 24 other places. Another learned potential climbed from 32 copies of the lowest tops. DFT tried 2 of the lowest paths, and a lower one may exist. Moves between sites and conformers are taken to be faster than the step. One calculator jumped between all these structures, which is the likely cause of any warning on its trajectory's energy.", "known_errors": ["Against 15 barriers of small molecules on Ru, Rh, Ir and NiAl, derived from measurements (three are those of functionals that match molecular beams, one of them RPBE), the mean absolute error was 0.41 eV (46% of the mean size) in rev-vdW-DF2, 0.50 (55%) in r²SCAN+rVV10, 0.35 (39%) in optB88-vdW and 0.16 (18%) in RPBE. On average rev-vdW-DF2 put the 7 from the gas 0.56 eV (77%) too low, the 5 splittings on the surface 0.29 eV (31%) too low and the 3 recombinations 0.28 eV (22%) too high. In rev-vdW-DF2, 29 differences between them of over 0.2 eV (0.87 on average) were 58% off, and 86% had the right sign. So rev-vdW-DF2 missed our pass mark (0.2 eV and 25%, with differences under 50% off and 85% right in sign). RPBE met it. Trends between faces are barely tested. No measured case had a halogen, a precursor or a large ligand, or was on Mo or a silicide.", "In all 26 whole reactions that were checked against tabulated enthalpies (of metal halides, carbonyls and RuO₄), all four methods put the way from the gaseous precursor to the film too far uphill, by a mean 1.6 to 1.9 eV a molecule (47% to 57% of the mean size). Their spread doesn't show this error, and how it's shared among the steps is unknown.", "A random 162 steps were searched again on PET-MAD alone, about three times as hard and from another seed. In rev-vdW-DF2 its top was over 0.1 eV lower (about 14% of a typical barrier) in 24, and that much higher in 11. Only 10 of the lower ones were converged saddles that lead to the products, and those were at most 0.5 eV lower.", "As a test of the program alone, VASP made r²SCAN+rVV10 single points on the same structures for 1099 steps of smaller fragments without spin. Its barriers differed from our DFT code's by a mean 0.004 eV (0.6% of their mean size), and by at most 0.03."], "outcome": "In DFT a rough band between a minimum of the reactants and one of the products showed no saddle above both, so the top is the highest minimum on it.", "top_above_the_reactants_eV": {"rev-vdW-DF2": 0.29, "r²SCAN+rVV10": 0.17, "optB88-vdW": 0.4, "RPBE": 0.22, "range": "0.23 eV, 85% of their mean size (0.23 eV without RPBE)"}, "top_above_the_free_molecule_eV": {"rev-vdW-DF2": -1.59, "r²SCAN+rVV10": -1.8, "optB88-vdW": -1.71, "RPBE": 0.28, "range": "2.08 eV, 155% of their mean size (0.21 eV without RPBE)", "signs": "differ, but only by RPBE's"}, "reaction_energy_eV": {"rev-vdW-DF2": -0.98, "r²SCAN+rVV10": -0.99, "optB88-vdW": -0.97, "RPBE": -1.05, "range": "0.08 eV, 8% of their mean size (0.02 eV without RPBE)", "signs": "agree"}, "rates": {"about": "By transition-state theory, at kT/h over the highest in free energy of the top and the two sides, with no tunnelling, diffusion or count of equivalent paths. Where two fragments meet, a constant is per site, and is to be multiplied by both coverages. The adsorbate's atoms vibrate harmonically on a rigid slab, with imaginary modes and those under 50 cm⁻¹ raised to that, which understates the entropy of what is loosely bound.", "°C": [200, 300, 400], "forward": {"rev-vdW-DF2_zero_point_change_to_the_top_eV": 0.02, "rev-vdW-DF2_prefactor_over_the_top_at_300_°C_per_s": "1.7e+14", "log10_rate_constant_per_s": {"rev-vdW-DF2": [10.8, 11.5, 12.0], "r²SCAN+rVV10": [12.1, 12.6, 12.9], "optB88-vdW": [9.6, 10.6, 11.2], "RPBE": [11.5, 12.1, 12.5], "range": [2.5, 2.0, 1.7], "range_without_RPBE": [2.5, 2.0, 1.7]}}, "backward": {"rev-vdW-DF2_zero_point_change_to_the_top_eV": 0.04, "rev-vdW-DF2_prefactor_over_the_top_at_300_°C_per_s": "5.5e+13", "log10_rate_constant_per_s": {"rev-vdW-DF2": [-0.4, 2.2, 4.0], "r²SCAN+rVV10": [0.9, 3.2, 4.9], "optB88-vdW": [-1.3, 1.4, 3.3], "RPBE": [-0.3, 2.2, 4.0], "range": [2.2, 1.8, 1.6], "range_without_RPBE": [2.2, 1.8, 1.6]}}, "from_the_gas": {"about": "Of an ideal gas that is trapped at every collision, and then either leaves or takes this step, on 15 sites a nm².", "collisions_per_site_and_s_at_10_Pa": [6200.0, 5600.0, 5200.0], "log10_chance_per_collision": {"rev-vdW-DF2": [0.0, 0.0, 0.0], "r²SCAN+rVV10": [0.0, 0.0, 0.0], "optB88-vdW": [0.0, 0.0, 0.0], "RPBE": [-11.6, -10.9, -10.3], "range": [11.6, 10.9, 10.3], "range_without_RPBE": [0.0, 0.0, 0.0]}}}, "in_rev-vdW-DF2": {"apart": {"Al(Me-amd)(C2H5)2*": "N to 1 Al (×2); C to 1 Al", "Al(Me-amd)(C2H5)*": "Al to 2 Al and 1 Cu; N to 1 Al (×2); C to 1 Al", "C2H5*": "C to 1 Al"}, "along_the_path": {"before": {"eV_against_the_top_on_the_structures_mesh": 0.0, "parting_Al1–C2_Å": 2.66, "bonded": "Al to 2 Al and 1 Cu; C to 1 Al; N to 1 Al (×2)"}, "top": {"eV_against_the_top_on_the_structures_mesh": 0.0, "parting_Al1–C2_Å": 2.66, "bonded": "Al to 2 Al and 1 Cu; C to 1 Al; N to 1 Al (×2)"}, "after": {"eV_against_the_top_on_the_structures_mesh": -0.01, "parting_Al1–C2_Å": 3.05, "bonded": "Al to 2 Al and 1 Cu; C to 1 Al; N to 1 Al (×2)"}}, "at_the_top": {"bonds_to_the_slab_Å": {"Al1–Cu(s)": [2.29], "Al1–Al(s)": [2.89, 2.94], "C2–Al(s)": [2.07], "N20–Al(s)": [2.02], "N26–Al(s)": [2.14]}, "own_bonds_Å": {"C2–C5": 1.54, "Al1–C9": 1.99, "C9–C12": 1.54, "C16–N20": 1.48, "N20–C21": 1.32, "C21–C22": 1.51, "Al1–N26": 2.12, "C21–N26": 1.39, "N26–C27": 1.49}, "bader_charge_e": -0.63, "bader_charges_e": {"Al1": 1.92, "C2": -0.66, "C5": 0.02, "C9": -0.65, "C12": 0.03, "C16": 0.29, "N20": -1.32, "C21": 0.95, "C22": 0.01, "N26": -1.43, "C27": 0.27}, "work_function_eV": {"clean": 4.1, "with_it": 3.05}, "d_band_centre_of_the_bonded_atoms_when_clean_eV": -3.42, "largest_move_of_a_slab_atom_Å": 0.41, "wavenumbers_cm-1": "37 48 55 73 79 86 101 119 124 132 138 178 184 199 205 222 229 241 263 264 287 295 316 357 373 382 454 505 546 564 580 601 606 793 896 908 915 926 931 964 976 996 1008 1075 1079 1088 1106 1136 1154 1163 1214 1252 1274 1336 1350 1363 1368 1375 1391 1402 1409 1418 1431 1434 1437 1440 1442 1450 1453 1463 1513 2818 2898 2905 2913 2918 2921 2922 2945 2950 2954 2964 2969 2976 2980 2982 2995 3009 3017 3078", "structure_Å": "Al1 0.00 0.00 2.09; C2 -0.51 -2.60 2.36; H3 0.50 -2.58 2.82; H4 -1.11 -1.82 2.89; C5 -1.17 -3.94 2.71; H6 -2.18 -4.02 2.29; H7 -1.25 -4.10 3.80; H8 -0.57 -4.77 2.30; C9 0.85 0.14 3.88; H10 0.87 1.21 4.16; H11 0.26 -0.38 4.65; C12 2.29 -0.40 3.86; H13 2.90 0.11 3.09; H14 2.81 -0.26 4.82; H15 2.33 -1.48 3.63; C16 -4.12 -1.80 2.92; H17 -5.16 -1.46 3.03; H18 -3.66 -1.96 3.91; H19 -4.15 -2.76 2.39; N20 -3.31 -0.86 2.11; C21 -2.89 0.23 2.72; C22 -3.49 0.67 4.03; H23 -3.70 1.75 4.01; H24 -2.81 0.48 4.87; H25 -4.44 0.15 4.22; N26 -1.86 1.01 2.19; C27 -1.57 2.27 2.93; H28 -2.38 3.00 2.80; H29 -1.39 2.09 4.00; H30 -0.67 2.72 2.50; Cu(s) 0.63 0.07 -0.11; Al(s) -1.53 1.46 0.13; Al(s) -0.17 -2.35 0.33; Al(s) -3.55 -1.27 0.15"}}, "notes": ["Whatever has over nine atoms other than H is in a wider cell than the rest. Each energy is taken against its own cell's clean slab.", "Another path has a saddle in rev-vdW-DF2, at +0.24 eV from this top.", "No barrier was sought between the gas and its adsorbed state."], "run_times": ["a search for a fragment's poses with the learned potential PET-MAD (168 atoms): 1,841 s on 16 vCPUs (AMD EPYC).", "a search for a step's saddles with the learned potential PET-MAD (168 atoms): 2,729 s on 16 vCPUs (AMD EPYC).", "rev-vdW-DF2 search for a saddle and its ends in our DFT code, with the learned potential PET-MAD choosing the steps, 2 runs (168 atoms): 287 to 3,138 s each on 16 vCPUs (AMD EPYC, Intel Xeon).", "rev-vdW-DF2 relaxation of a slab in our DFT code (138 atoms): 83 s on 16 vCPUs (AMD EPYC).", "rev-vdW-DF2 single point on a slab in our DFT code, with a search for lower electronic states, 3 runs (138 to 168 atoms): 58 to 892 s each on 16 vCPUs (AMD EPYC, Intel Xeon).", "r²SCAN+rVV10 single point on a slab in our DFT code, with a search for lower electronic states, 2 runs (138 to 168 atoms): 311 to 397 s each on 16 vCPUs (AMD EPYC).", "optB88-vdW single point on a slab in our DFT code, with a search for lower electronic states, 2 runs (138 to 168 atoms): 218 to 238 s each on 16 vCPUs (AMD EPYC, Intel Xeon).", "RPBE single point on a slab in our DFT code, with a search for lower electronic states, 2 runs (138 to 168 atoms): 79 to 166 s each on 16 vCPUs (AMD EPYC, Intel Xeon).", "searches for saddles and their ends with a learned potential, and not DFT (168 atoms): 37 s on one shared H100.", "rev-vdW-DF2 force constants of an adsorbate by finite differences in our DFT code, 5 runs (168 atoms): 1,408 to 2,605 s each on 16 vCPUs (AMD EPYC, Intel Xeon)."]}